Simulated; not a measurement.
{"formula": "C9H16N2O3", "space_group": "P-1", "property": "effective masses", "method": {"name": "r²SCAN+rVV10 without spin–orbit coupling or phonons, as the bare bands' conductivity masses, averaged over each edge's carriers at 300 K", "program": "The DFT code and BoltzTraP2 26.3.1"}, "notes": ["A carrier's mass is the harmonic mean over directions.", "The distance to the next band is the least at one k-point, among the states within 0.1 eV of the edge.", "Values are capped at 50 mₑ. A heavier mass is only rough, and the interpolation's noise can make it far too light.", "Coordinates of k are in the reciprocal axes of the conventional cell.", "The remaining notes are on the crystal's structure and ground state.", "In a crystal of molecules, the gap in r²SCAN+rVV10 was typically 35 to 45% narrower than by G₀W₀ in our tests."], "values": {"electron_mass_mₑ": 4.6, "electron_masses_by_direction_mₑ": {"at 4° from c": 2.5, "at 8° from the normal to the bc plane": 4.6, "normal to the ac plane": 41}, "electron_density_of_states_mass_mₑ": 5.0, "effective_density_of_conduction_states_at_300_K_per_cm3": 2.8e+20, "conduction_bottom_at": "zone-boundary point k = (0, 0, 0.5)", "distance_to_the_next_conduction_band_eV": 0.14, "hole_mass_mₑ": 8.7, "hole_masses_by_direction_mₑ": {"at 8° from [11−1]": 3.4, "at 17° from [1−10]": 34, "at 9° from [111]": "over 50"}, "hole_density_of_states_mass_mₑ": 8.9, "effective_density_of_valence_states_at_300_K_per_cm3": 6.7e+20, "valence_top_at": "zone-boundary point k = (0.5, 0, 0)", "distance_to_the_next_valence_band_eV": 0.28}, "structure": {"cell": {"a": 6.824, "b": 8.034, "c": 9.302, "alpha": 74.74, "beta": 78.86, "gamma": 80.87}, "sites": [["C", "2i", 0.0761, 0.0514, 0.2755], ["C", "2i", 0.0798, 0.1703, 0.7276], ["C", "2i", 0.0995, 0.7089, 0.8974], ["C", "2i", 0.1328, 0.3502, 0.6825], ["C", "2i", 0.1583, 0.025, 0.8227], ["C", "2i", 0.1877, 0.764, 0.4392], ["C", "2i", 0.3176, 0.001, 0.916], ["C", "2i", 0.3486, 0.8523, 0.4715], ["C", "2i", 0.3529, 0.4054, 0.1991], ["H", "2i", 0.0339, 0.3543, 0.0924], ["H", "2i", 0.0003, 0.4441, 0.6973], ["H", "2i", 0.1307, 0.7035, 1.0091], ["H", "2i", 0.0832, 0.7149, 0.5411], ["H", "2i", 0.1727, 0.1329, 0.2995], ["H", "2i", 0.1992, 0.3813, 0.563], ["H", "2i", 0.2302, 0.6456, 0.8362], ["H", "2i", 0.2423, 0.3642, 0.7485], ["H", "2i", 0.255, 0.6549, 0.3898], ["H", "2i", 0.2671, 0.935, 0.0331], ["H", "2i", 0.2864, 0.9632, 0.52], ["H", "2i", 0.3588, 0.1266, 0.9158], ["H", "2i", 0.4362, 0.7594, 0.5503], ["H", "2i", 0.4513, 0.9202, 0.8763], ["H", "2i", 0.4529, 0.8988, 0.3688], ["H", "2i", 0.4899, 0.413, 0.9264], ["O", "2i", 0.2678, 0.3398, 0.3286], ["O", "2i", 0.3633, 0.3466, 0.0833], ["O", "2i", 0.4388, 0.5519, 0.1815], ["N", "2i", 0.0591, 0.8896, 0.8179], ["N", "2i", 0.0658, 0.8815, 0.3316]], "relaxed_in": "r²SCAN+rVV10", "starting_structure": "a measured one from the Crystallography Open Database"}, "ground_state": {"method": "r²SCAN+rVV10", "program": "dft", "energy_above_hull_meV_per_atom": 112, "magnetic_order": "none"}, "notes_on_the_results": {"notes": ["Holes, whose edge lies at the zone-boundary point k = (0.5, 0, 0): 3.35 mₑ at 8° from [11−1], 34.2 at 17° from [1−10] and 62 at 9° from [111], with a harmonic mean of 8.74. Their density-of-states mass, with all bands and valleys, is 8.92 mₑ. At the edge's own wavevector, the next band lies 0.59 eV lower. Among the states within 0.1 eV of the edge, that vertical distance falls to about 0.28 eV.", "The remaining notes are on the crystal's structure and ground state.", "Its volume ends 7% smaller than in the measured structure from which it began. The calculation leaves out thermal and zero-point expansion."], "on_the_method": {"known_error": "We have no test on crystals of molecules or on bands as narrow as its electrons' and holes', whose masses depend strongly on the functional, and whose real carriers often hop as small polarons."}}, "run_times": {"this_property": ["r²SCAN+rVV10 single point with band energies, 5 runs (60 atoms, 24 k-points): from 16 s (bands at 62 k-points) to 56 s (bands at 320 k-points) on 16 vCPUs, summing to 3.0 min.", "BoltzTraP2, band interpolation and Boltzmann transport (60 atoms, 5 bands, 483 irreducible k-points): 5 s on 4 vCPUs (AMD EPYC).", "Together these used 48 vCPU-minutes."]}}